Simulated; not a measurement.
{"property": "how strain changes a point defect's energies", "host": "zinc-blende CdTe", "formula": "CdTe", "defect": "Pt on a site of Cd", "symbol": "Pt_Cd", "method": "Plane-wave PAW DFT, in a supercell of 256 sites with one k-point away from Γ, Gaussian smearing of 0.01 eV and no symmetry, at 0 K and without vibrations, dispersion or spin–orbit coupling. Each charge starts from its own lowest site, structure and spin, which a search of many sites, rebonded shapes and random moves had found in r²SCAN and HSE06, without strain. Other low shapes or spins were tried again here, and any that came lower was taken. HSE06 relaxed the atoms to 0.005 eV/Å without strain, and to 0.01 at each strain of the series. DD-r²SCAN and r²SCAN each moved the atoms again, without strain. Each method has its own lattice and elastic constants, and its cutoff's middle is 390 eV in HSE06, 570 eV in DD-r²SCAN and 570 eV in r²SCAN. DD-r²SCAN is a dielectric-dependent global hybrid on r²SCAN, whose 13.3% of exact exchange is the inverse of r²SCAN's optical permittivity. Each relaxed cell was searched for lower electronic states, with an open shell's net spin held. A strained one starts from the unstrained structure and magnetic order, so another form may come lower under strain. Dipoles come from the stress less the perfect supercell's, averaged over the defect's own symmetry. Charged formation energies have Kumagai and Oba's correction, with r²SCAN's static permittivity and its slope in the strain. Their dipoles take the band edge's own slope, in place of the program's estimated offset.", "known_error": "Against measurements, and as a share of their mean size, HSE06 missed the volumes of 12 dopants in Si, Ge, GaAs and diamond by 20% on average, the pressure shifts of 16 levels in Si, Ge, GaAs and InP by 19%, and the traceless dipoles of 6 defects in Si and diamond by 26%, with every clear sign right. Most of those levels' shifts are largely the band's own. No other host was checked, and so no oxide or nitride.", "definitions": "Strain and stress are positive in tension. The conventional cell's a lies along x and its b in the plane of x and y, and tensors are listed as xx, yy, zz, yz, xz and xy. The elastic dipole is minus the formation energy's slope in the strain, with the atoms' chemical potentials fixed. The relaxation volume is that energy's slope in the pressure, where 1 Å³ is 6.24 meV/GPa. It's the crystal's change of volume at a fixed number of sites. An atom's listed neighbours are only its nearest, and may leave out bonds that are over about a tenth longer. A charged defect's values depend on where its electrons go, and have the Fermi level tied to the valence band's top unless they name the conduction band. Where a strain splits either edge, dipoles and slopes take its mean, while the series takes the highest valence state and the lowest conduction one. Under biaxial strain the crystal is a film on the named plane with a free face, and under uniaxial stress a bar along the named direction with free sides, both by linear elasticity. Slopes are for the printed orientation under each equivalent plane or direction. The series takes at each sign the one that lowers the energy most, as if the defect could turn. Each charge is oriented and turned by itself, so the difference of two charges' printed slopes needn't be a level's.", "notes": ["At the charge +1: Another spin lay close in the search, so the spin is uncertain.", "At the charge 0: Another spin lay close in the search, so the spin is uncertain.", "At a biaxial strain of +1% in HSE06, the charge -1 may have changed its form, as an atom moved 0.22 Å and its energy is 16 meV lower than the stresses account for."], "host_crystal": {"space_group": "F-43m", "a_b_c_Å": {"HSE06": [6.564, 6.564, 6.564], "DD-r²SCAN": [6.542, 6.542, 6.542], "r²SCAN": [6.557, 6.557, 6.557]}, "volume_per_atom_Å3": {"HSE06": 35.35, "DD-r²SCAN": 34.99, "r²SCAN": 35.25}, "bulk_modulus_GPa": {"HSE06": 40, "DD-r²SCAN": 42, "r²SCAN": 40}, "elastic_constants_in_HSE06_GPa": {"C11": 52, "C12": 33, "C44": 20}, "band_gap_eV": {"HSE06": 1.5, "DD-r²SCAN": 1.83, "r²SCAN": 1.17}, "gap_under_pressure_meV_per_GPa": {"HSE06": 86.0, "DD-r²SCAN": 83.1, "r²SCAN": 79.6}, "dipole_to_add_per_unit_charge_for_the_conduction_band_in_HSE06_eV": [3.4, 3.4, 3.4, 0.0, 0.0, 0.0]}, "states": [{"charge": 1, "net_spin_μB": 3, "structure_in_HSE06": {"point_group_within_0.04_Å": "-43m", "in_words": "One Pt has 4 Te at 2.65 Å, and lies on a site of Cd, which in the perfect crystal has 4 neighbours at a mean 2.84 Å. The largest moments, in μB, are 1.05 on Pt, 0.30 on Te, 0.30 on Te and 0.30 on Te.", "nearest_atoms_Å": ["Pt 0.00 0.00 0.00", "Te -1.53 -1.53 -1.53", "Te 1.53 1.53 -1.53", "Te 1.53 -1.53 1.53", "Te -1.53 1.53 1.53"]}, "Bader_charges_and_volumes_in_HSE06": "Pt -0.27 e and 29.0 Å³; the perfect host's Cd +0.63 e and 24.9 Å³; the perfect host's Te -0.63 e and 45.7 Å³", "elastic_dipole_eV": {"HSE06": [-2.7, -2.7, -2.7, 0.0, 0.0, 0.0], "DD-r²SCAN": [-2.8, -2.8, -2.8, 0.0, 0.0, 0.0], "r²SCAN": [-3.0, -3.0, -3.0, 0.0, 0.0, 0.0]}, "relaxation_volume_Å3": {"HSE06": -11.1, "DD-r²SCAN": -10.7, "r²SCAN": -12.0}, "relaxation_volume_with_the_Fermi_level_at_the_conduction_band_Å3": {"HSE06": 2.7, "DD-r²SCAN": 2.6, "r²SCAN": 0.8}, "slopes_of_the_formation_energy": {"meV_per_%_of_biaxial_strain": {"(0 0 1), (0 1 0), (1 0 0)": {"HSE06": 19, "DD-r²SCAN": 18, "r²SCAN": 20}}, "meV_per_%_of_strain_under_uniaxial_stress": {"[1 1 0], [1 -1 0], [1 0 -1], [0 1 1], [0 1 -1], [1 0 1]": {"HSE06": 9, "DD-r²SCAN": 9, "r²SCAN": 10}}}}, {"charge": 0, "net_spin_μB": 2, "structure_in_HSE06": {"point_group_within_0.04_Å": "mm2", "in_words": "One Pt has 4 Te at 2.65 to 2.69 Å, and lies 0.23 Å from a site of Cd, which in the perfect crystal has 4 neighbours at a mean 2.84 Å. The largest moments, in μB, are 0.90 on Pt, 0.23 on Te, 0.23 on Te and 0.13 on Te.", "nearest_atoms_Å": ["Pt 0.00 0.00 0.00", "Te -1.65 -1.65 -1.25", "Te 1.65 1.65 -1.24", "Te 1.48 -1.48 1.69", "Te -1.48 1.48 1.69"]}, "Bader_charges_and_volumes_in_HSE06": "Pt -0.26 e and 29.3 Å³", "elastic_dipole_eV": {"HSE06": [-3.7, -3.7, -5.6, 0.0, 0.0, 2.2], "DD-r²SCAN": [-3.8, -3.8, -5.8, 0.0, 0.0, 2.3], "r²SCAN": [-3.8, -3.8, -5.6, 0.0, 0.0, 2.2]}, "relaxation_volume_Å3": {"HSE06": -17.5, "DD-r²SCAN": -17.2, "r²SCAN": -17.5}, "slopes_of_the_formation_energy": {"meV_per_%_of_biaxial_strain": {"(0 0 1)": {"HSE06": 1, "DD-r²SCAN": -1, "r²SCAN": 0}, "(0 1 0), (1 0 0)": {"HSE06": 45, "DD-r²SCAN": 45, "r²SCAN": 43}}, "meV_per_%_of_strain_under_uniaxial_stress": {"[1 1 0]": {"HSE06": -22, "DD-r²SCAN": -23, "r²SCAN": -22}, "[1 -1 0], [1 0 -1], [0 1 1], [0 1 -1], [1 0 1]": {"HSE06": 22, "DD-r²SCAN": 22, "r²SCAN": 22}}}}, {"charge": -1, "net_spin_μB": 1, "structure_in_HSE06": {"point_group_within_0.04_Å": "3m", "in_words": "One Pt has 4 Te at 2.66 to 2.67 Å, and lies 0.15 Å from a site of Cd, which in the perfect crystal has 4 neighbours at a mean 2.84 Å. The host's other largest moves are Te by 0.33 Å. The largest moments, in μB, are 0.56 on Pt and 0.16 on Te.", "nearest_atoms_Å": ["Pt 0.00 0.00 0.00", "Te 1.53 -1.53 1.53", "Te -1.45 1.45 1.71", "Te -1.45 -1.71 -1.45", "Te 1.71 1.45 -1.45"]}, "Bader_charges_and_volumes_in_HSE06": "Pt -0.37 e and 30.0 Å³", "elastic_dipole_eV": {"HSE06": [-4.7, -4.7, -4.7, 1.3, -1.3, 1.3], "DD-r²SCAN": [-5.0, -5.0, -5.0, 1.4, -1.4, 1.4], "r²SCAN": [-4.8, -4.8, -4.8, 1.4, -1.4, 1.4]}, "relaxation_volume_Å3": {"HSE06": -19.1, "DD-r²SCAN": -19.1, "r²SCAN": -18.9}, "relaxation_volume_with_the_Fermi_level_at_the_conduction_band_Å3": {"HSE06": -32.8, "DD-r²SCAN": -32.4, "r²SCAN": -31.7}, "slopes_of_the_formation_energy": {"meV_per_%_of_biaxial_strain": {"(0 0 1), (0 1 0), (1 0 0)": {"HSE06": 33, "DD-r²SCAN": 33, "r²SCAN": 31}}, "meV_per_%_of_strain_under_uniaxial_stress": {"[1 1 0], [1 0 -1], [0 1 1]": {"HSE06": 3, "DD-r²SCAN": 3, "r²SCAN": 2}, "[1 -1 0], [0 1 -1], [1 0 1]": {"HSE06": 30, "DD-r²SCAN": 30, "r²SCAN": 29}}}}], "levels": [{"transition": "(+1/0)", "above_the_valence_band_eV": {"HSE06": 0.33, "DD-r²SCAN": 0.44, "r²SCAN": 0.25}, "growth_of_its_distance_from_the_valence_band_meV_per_GPa": {"HSE06": -40, "DD-r²SCAN": -41, "r²SCAN": -34}, "growth_of_its_distance_from_the_conduction_band_meV_per_GPa": {"HSE06": 126, "DD-r²SCAN": 124, "r²SCAN": 114}}, {"transition": "(0/-1)", "above_the_valence_band_eV": {"HSE06": 1.01, "DD-r²SCAN": 1.17, "r²SCAN": 0.85}, "growth_of_its_distance_from_the_valence_band_meV_per_GPa": {"HSE06": -10, "DD-r²SCAN": -11, "r²SCAN": -9}, "growth_of_its_distance_from_the_conduction_band_meV_per_GPa": {"HSE06": 96, "DD-r²SCAN": 95, "r²SCAN": 89}}], "agreement_of_the_methods": "Each of the defect's volumes and slopes has 3 methods. Of the 16 that aren't close to zero, they agree on every sign, and their range is a median 7% of the largest size. They agree on the order of the charges' volumes.", "series_in_HSE06": {"hydrostatic_pressure": {"volume_change_%": [-1.5, 0.0, 1.5], "pressure_GPa": [0.61, 0.0, -0.57], "band_gap_eV": [1.552, 1.501, 1.45], "charge_+1": {"change_in_formation_energy_meV": [-42, 0, 40], "the_same_at_the_conduction_band_meV": [9, 0, -11], "mean_distance_from_Pt_to_its_4_nearest_Te_Å": [2.637, 2.646, 2.655]}, "charge_0": {"change_in_formation_energy_meV": [-66, 0, 64], "mean_distance_from_Pt_to_its_4_nearest_Te_Å": [2.657, 2.667, 2.677]}, "charge_-1": {"change_in_formation_energy_meV": [-72, 0, 69], "mean_distance_from_Pt_to_its_4_nearest_Te_Å": [2.656, 2.667, 2.677]}, "(+1/0)_above_the_valence_band_eV": [0.309, 0.333, 0.357], "(0/-1)_above_the_valence_band_eV": [1.003, 1.008, 1.014]}, "biaxial_strain_on_(0 0 1)_unless_another_is_named": {"strain_%": [-2.0, -1.0, 0.0, 1.0, 2.0], "stress_GPa": [-0.88, -0.43, 0.0, 0.41, 0.79], "volume_change_per_unit_strain": 0.7, "band_gap_eV": [1.487, 1.497, 1.501, 1.427, 1.356], "rise_of_the_valence_top_beyond_its_mean_slope_meV": [56, 27, 0, 48, 92], "what_spin–orbit_coupling_would_add_to_that_rise_meV": [2, 1, 0, -23, -43], "charge_+1": {"change_in_formation_energy_meV": [15, 7, 0, 67, 128], "the_same_at_the_conduction_band_meV": [1, 3, 0, -7, -16], "mean_distance_from_Pt_to_its_4_nearest_Te_Å": [2.638, 2.642, 2.646, 2.65, 2.654]}, "charge_0": {"plane": ["(0 1 0)", "(0 1 0)", null, "(0 0 1)", "(0 0 1)"], "change_in_formation_energy_meV": [-112, -50, 0, 2, 5], "mean_distance_from_Pt_to_its_4_nearest_Te_Å": [2.656, 2.662, 2.667, 2.671, 2.676]}, "charge_-1": {"change_in_formation_energy_meV": [-147, -68, 0, -56, -114], "mean_distance_from_Pt_to_its_4_nearest_Te_Å": [2.657, 2.662, 2.667, 2.668, 2.673]}, "(+1/0)_above_the_valence_band_eV": [0.207, 0.276, 0.333, 0.268, 0.21], "(0/-1)_above_the_valence_band_eV": [0.973, 0.991, 1.008, 0.951, 0.889]}, "uniaxial_stress_along_[1 1 0]_unless_another_is_named": {"strain_%": [-1.0, 0.0, 1.0], "stress_GPa": [-0.42, 0.0, 0.41], "volume_change_per_unit_strain": 0.35, "band_gap_eV": [1.472, 1.501, 1.464], "rise_of_the_valence_top_beyond_its_mean_slope_meV": [40, 0, 24], "what_spin–orbit_coupling_would_add_to_that_rise_meV": [-18, 0, -5], "charge_+1": {"change_in_formation_energy_meV": [30, 0, 33], "the_same_at_the_conduction_band_meV": [1, 0, -4], "mean_distance_from_Pt_to_its_4_nearest_Te_Å": [2.643, 2.646, 2.648]}, "charge_0": {"direction": ["[1 -1 0]", null, "[1 1 0]"], "change_in_formation_energy_meV": [-23, 0, -21], "mean_distance_from_Pt_to_its_4_nearest_Te_Å": [2.665, 2.667, 2.669]}, "charge_-1": {"direction": ["[1 -1 0]", null, "[1 1 0]"], "change_in_formation_energy_meV": [-75, 0, -21], "mean_distance_from_Pt_to_its_4_nearest_Te_Å": [2.664, 2.667, 2.669]}, "(+1/0)_above_the_valence_band_eV": [0.28, 0.333, 0.279], "(0/-1)_above_the_valence_band_eV": [0.957, 1.008, 1.008]}}, "run_times": ["r²SCAN relaxation and search for lower states of the perfect supercell, in the DFT code (256 atoms): 602 s on 32 vCPUs (AMD EPYC).", "r²SCAN relaxation, in the DFT code, 4 runs (256 atoms): 529 to 2,842 s each on 32 vCPUs (AMD EPYC 9755).", "HSE06 relaxation and search for lower states of the perfect supercell, in the DFT code (256 atoms): 171 s on one H100.", "HSE06 relaxation, in the DFT code, 4 runs (256 atoms): 41 to 197 s each on one H100.", "HSE06 relaxation and search for lower states, in the DFT code, 4 runs (256 atoms): 159 to 261 s each on one H100.", "HSE06 relaxations and searches for lower states under strain of the perfect supercell, in the DFT code, 5 runs (256 atoms): 313 to 651 s each on one H100.", "HSE06 relaxations and searches for lower states under strain, in the DFT code, 3 runs (256 atoms): 1,318 to 2,112 s each on one H100.", "DD-r²SCAN relaxation and search for lower states of the perfect supercell, in the DFT code (256 atoms): 334 s on one H200.", "DD-r²SCAN relaxation and search for lower states, in the DFT code, 3 runs (256 atoms): 446 to 549 s each on one H100.", "r²SCAN relaxation and search for lower states, in the DFT code, 3 runs (256 atoms): 1,999 to 3,847 s each on 32 vCPUs (AMD EPYC 9755, Intel Xeon 6975P-C)."]}